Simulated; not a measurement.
{"formula": "GaAlO3", "space_group": "C2/m", "property": "quasiparticle band gap", "method": {"name": "G₀W₀ from r²SCAN, without phonons or spin–orbit coupling, but for the values that name the coupling", "program": "dft", "known_error": "In our tests on 25 oxides such as SnO₂, CaO and LaAlO₃, G₀W₀ from r²SCAN missed 12 measured band gaps by 0.4 eV on average, either way, and lay 0.3 above 13 edges of absorption."}, "notes": ["For the gap with spin–orbit coupling, each band edge is moved as the coupling moves it in r²SCAN.", "Excitons absorb light below this gap: by some tens of meV in a covalent semiconductor, by up to several tenths of an eV in an oxide, and by 1 to 4 eV where molecular ions or separate groups, such as NO₂⁻ or VO₄³⁻, hold them.", "The DFT code gives the quasiparticle levels, and our own scripts extrapolate them in plane waves and k-points and interpolate them onto a denser mesh of k-points.", "Coordinates of k are in the reciprocal axes of the conventional cell."], "structure": {"cell": {"a": 12.003, "b": 2.954, "c": 5.724, "beta": 104.26}, "sites": [["Ga", "4i", 0.0915, 0, 0.2969], ["Al", "4i", 0.3399, 0, 0.1816], ["O", "4i", 0.1651, 0, 0.6174], ["O", "4i", 0.1751, 0, 0.0611], ["O", "4i", 0.4988, 0, 0.2409]], "relaxed_in": "r²SCAN", "starting_structure": "an ordered model of a disordered alloy, made by putting other elements into a structure from the Materials Project or the Crystallography Open Database and relaxing it with the learned potential PET-OMat"}, "values": {"band_gap_eV": 6.2, "gap_type": "indirect", "valence_top_at": "zone-boundary point k = (1, 0, −0.5)", "conduction_bottom_at": "Γ", "least_direct_gap_eV": 6.34, "least_direct_gap_at": "Γ", "numerical_error_eV": 0.08, "quasiparticle_weight_at_valence_top": 0.8, "quasiparticle_weight_at_conduction_bottom": 0.85, "gap_between_the_same_states_in_r²SCAN_eV": 3.99, "gap_between_the_same_states_with_bare_exchange_eV": 14.0, "band_gap_with_spin_orbit_eV": 6.2, "least_direct_gap_with_spin_orbit_eV": 6.34}, "measured": ["Measured on AlGaO3 (alloy, R-3c): band gap 6.45 eV (film, XPS energy-loss onset)."], "ground_state": {"method": "r²SCAN", "program": "dft", "energy_above_hull_meV_per_atom": 2, "band_gap_eV": 3.99, "magnetic_order": "none"}, "notes_on_the_results": {"notes": ["On 80 k-points, with the screening and the empty bands cut off at 100 eV, G₀W₀'s gap is an unconverged 5.83 eV. Extrapolating the mesh, from 48 and 80 points, changes that by −0.03 eV. Extrapolating the basis, by runs with harder PAW files and cutoffs of up to 260 eV on a coarser mesh, and by a remainder that is fitted to higher cutoffs in small cells, changes it by +0.40 eV. The numerical error is about ±0.08 eV, mostly from the basis.", "Spin–orbit coupling changes r²SCAN's gap by under 0.02 eV."]}, "run_times": {"this_property": ["G₀W₀@r²SCAN quasiparticle energies with their ground state, 5 runs (10 atoms): from 5 s (6 k-points, 257 bands, 100 eV screening cutoff) to 32 s (6 k-points, 986 bands, 260 eV screening cutoff) on 4 vCPUs (AMD EPYC), summing to 70 s.", "G₀W₀@r²SCAN quasiparticle energies with their ground state (10 atoms, 80 k-points, 257 bands, 100 eV screening cutoff): 10 s on 16 vCPUs (AMD EPYC).", "r²SCAN single point with band energies (10 atoms, 96 k-points, bands at 36 k-points): 5 s on 4 vCPUs (AMD EPYC).", "r²SCAN+SOC single point with band energies (10 atoms, 96 k-points, with a search for the band edges over many further k-points): 6 s on 16 vCPUs (AMD EPYC).", "Together these used 9.3 vCPU-minutes."]}}